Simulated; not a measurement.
{"formula": "CdS", "space_group": "F-43m", "property": "point defect", "of": {"defect": "Y on Cd's site"}, "method": {"name": "HSE06 supercell at one k-point, with the atoms relaxed from where r²SCAN left them after a search in PBEsol, and corrected for its size, with r²SCAN's changes of energy in a larger supercell of 128 atoms", "program": "VASP 6.6.1, with our DFT code for the band gap and the permittivities, and pydefect 0.10.1 for the correction", "known_error": "Twenty donors' levels were 0.13 eV from measured ones on average, but the eight deeper than 0.1 eV were 0.3 off and the worst 1.2; those tests had no larger supercell and no relaxation in the hybrid."}, "notes": ["Charges from +1 to −1 were calculated, in a supercell of 54 atoms whose images lie 12.5 Å apart. There, at one mean-value k-point, away from Γ, VASP relaxed eight defect structures with PBEsol, and then, with r²SCAN, the best at each charge that the defect held. A relaxation stops, often at its first step in the second functional, once it is predicted to gain under 4 meV more in the first or 8 meV in the second, and that gain is counted. One that runs out of steps may have up to 50 meV left. The size correction (after Kumagai and Oba) uses a static permittivity of 9.1.", "A DX centre isn't ruled out, since the search has missed that deep state of charge −1 in other such donors. Only the nearest neighbours are listed, so longer bonds may be left out.", "A shallow level's depth isn't the hybrid's own, since the model takes its mass and permittivity from the study in r²SCAN.", "The remaining notes are on the crystal's structure and ground state.", "The gap in r²SCAN is typically 20 to 30% too narrow, by our tests."], "caution": "Some of these results are doubtful; see the notes after them.", "values": {"host_band_gap_eV": 2.11, "stable_charges": [1, 0], "further_charges_may_be_stable": true, "transition_levels": [{"charges": "+1/0", "above_valence_band_eV": 2.08, "below_conduction_band_eV": 0.03, "kind": "shallow donor"}]}, "structure": {"cell": {"a": 5.878}, "sites": [["Cd", "4a", 0, 0, 0], ["S", "4c", 0.25, 0.25, 0.25]], "relaxed_in": "r²SCAN", "starting_structure": "a measured one from the Crystallography Open Database"}, "ground_state": {"method": "r²SCAN", "program": "our DFT code", "energy_above_hull_meV_per_atom": 0, "magnetic_order": "none"}, "notes_on_the_results": {"notes": ["VASP then relaxed the perfect cell and two of the defect's structures in HSE06, on the same lattice. The perfect cell's atoms hardly moved. The valence-band top is the perfect cell's highest level, moved by r²SCAN's step from its k-point to the true top, and the gap of 2.1 eV is HSE06's by our DFT code.", "With r²SCAN, VASP also relaxed the states that are stable or nearly so in a larger supercell, of 128 atoms whose images lie 16.6 Å apart, and corrected them likewise. That changed their energies by −0.01 eV at +1. HSE06 wasn't run in that cell, and its energies at those charges are given the same changes.", "As the Fermi level rises through the gap, the defect's charge goes from +1 to 0. (+1/0) is shallow: no deeper state of its electron was found, and a hydrogen-like model with a calculated band mass of 0.17 free-electron masses binds it by roughly 0.027 eV. No negative state was found to be stable in the gap.", "Counting from the valence-band top, the study from r²SCAN's energies, in the same gap, has (+1/0) shallow, about 0.027 eV from the conduction-band bottom by a hydrogen-like model.", "At a charge of +1, it has 4 S at 2.60 Å, where Cd had 4 S at 2.55 Å.", "In HSE06 some of the charge is in a band at a charge of 0, so that state is left out.", "The defect's own relaxation in HSE06 gained 0.00 eV at +1.", "These further numbers aren't settled. A state at a charge of 0 isn't counted, since some of the charge is in a band. If it is counted, then by HSE06's own states, at +1 and 0, (+1/0) lies 0.69 eV inside the conduction band. The energy of so spread an electron depends on the cell. At its one k-point, the perfect crystal's lowest empty level lies 0.95 eV above the conduction-band bottom, and the electron gains up to 0.10 eV by exchange with itself.", "Another form of this crystal is 3 meV per atom lower, so this one may be unstable to a distortion that this supercell can't hold."]}, "run_times": {"this_property": ["Our DFT code, r²SCAN single point (2 atoms, 6×6×6 k-mesh): 3 s on 4 vCPUs (AMD EPYC).", "Our DFT code, HSE06 single point (2 atoms, 6×6×6 k-mesh): 4 s on 16 vCPUs (AMD EPYC).", "Our DFT code, r²SCAN single point with band energies (2 atoms, 7×7×7 k-mesh, bands at 4 k-points): 4 s on 4 vCPUs (AMD EPYC).", "Our DFT code, r²SCAN DFPT Γ-point phonons, permittivity and Born charges with their ground state (2 atoms, 7×7×7 k-mesh, 9×9×9 k-mesh for the density and further k-points of its own for the field's response): 11 s on 4 vCPUs (AMD EPYC).", "pydefect, finite-size charge corrections, 9 runs: 2 to 3 s each on 4 vCPUs (AMD EPYC), summing to 25 s.", "Its runs, timed or not, include those on the perfect crystal, and the semilocal search for the defect's structures."]}}